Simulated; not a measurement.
{"formula": "In3GaBr6", "space_group": "Cmc2_1", "property": "relaxed structure and formation energy", "method": {"name": "r²SCAN+rVV10", "program": "dft"}, "notes": ["The hull is built from a list of measured and predicted phases of these elements, in the same method. Most of those were relaxed by a learned potential and then loosely by DFT, which in a few left the potential's cell as it was.", "A label such as In1 counts that element's sites, in the structure's order.", "The formation energy is relative to fcc In, α-Ga and solid Br₂.", "Our list of phases has no other structure of this formula, so none was compared.", "The gap of a halide in r²SCAN+rVV10 is typically 25 to 35% too narrow, by our tests."], "caution": "Some of these results are doubtful; see the notes after them.", "structure": {"cell": {"a": 11.3, "b": 16.579, "c": 7.456}, "sites": [["In", "4a", 0, 0.0909, 0], ["In", "8b", 0.1678, 0.408, 0.07], ["Ga", "4a", 0, 0.2834, 0.5987], ["Br", "4a", 0, 0.2329, 0.3091], ["Br", "4a", 0, 0.4257, 0.5796], ["Br", "8b", 0.1703, 0.2436, 0.7543], ["Br", "8b", 0.1806, 0.0202, 0.2897]], "relaxed_in": "r²SCAN+rVV10", "before_relaxation": {"source": "a calculated one from the Alexandria database", "space_group": "Cmc2_1", "cell": {"a": 12.363, "b": 16.572, "c": 7.953}, "sites": [["In", "4a", 0, 0.0938, 0], ["In", "8b", 0.195, 0.4098, 0.0235], ["Ga", "4a", 0, 0.3018, 0.5862], ["Br", "4a", 0, 0.2816, 0.2938], ["Br", "4a", 0, 0.4429, 0.6505], ["Br", "8b", 0.157, 0.2459, 0.7116], ["Br", "8b", 0.1614, 0.0089, 0.2669]]}}, "values": {"formation_energy_eV_per_atom": -0.793, "energy_above_hull_meV_per_atom": 47, "cohesive_energy_eV_per_atom": 2.78, "band_gap_eV": 2.26, "gap_is_direct": false, "least_direct_gap_eV": 2.29, "density_g_per_cm3": 4.25, "volume_Å3_per_atom": 34.92, "magnetic_order": "none", "dimensions_of_bonding": 3, "is_polar": true, "nearest_neighbours_Å": {"Ga–Br": 2.32, "In–Br": 2.95}, "neighbours": {"In1": "7 Br at 3.16 to 3.67 Å", "In2": "4 Br at 2.95 to 3.40 Å [InBr₄, all to one side, with angles of 79 to 155°; 1 more Br at 3.60 Å]", "Ga": "4 Br (1 at 2.32, 2 at 2.34 and 1 at 2.36 Å) [GaBr₄ tetrahedron]", "Br1": "1 Ga at 2.32 Å and 1 In at 3.30 Å (Ga–Br–In 156°)", "Br2": "1 Ga at 2.36 Å and 2 In at 3.35 Å", "Br3": "1 Ga at 2.34 Å and 3 In (1 at 3.40, 1 at 3.60 and 1 at 3.67 Å)", "Br4": "4 In at 2.95 to 3.19 Å"}, "shortest_distances_of_other_pairs_Å": {"In–In": 3.79}, "lowest_mixture_of_other_formulas": [{"formula": "InGaBr3", "space_group": "P2_1/c", "share_of_atoms": 0.5, "formation_energy_eV_per_atom": -0.829, "structure_is_from": "OQMD"}, {"formula": "In7Br9", "space_group": "Pa-3", "share_of_atoms": 0.4, "formation_energy_eV_per_atom": -0.812, "structure_is_from": "the Materials Project"}, {"formula": "InBr3", "space_group": "C2/m", "share_of_atoms": 0.1, "formation_energy_eV_per_atom": -1.007, "structure_is_from": "the Materials Project"}], "energy_above_that_mixture_meV_per_atom": 47}, "notes_on_the_results": {"notes": ["DFT reaches this structure both by itself and after a learned potential has taken the relaxation's first steps. No distortion of lower symmetry was looked for, except any that an order of spins or orbitals brings, so the crystal may be unstable against one.", "The crystal's relaxation moved far from the starting structure.", "Through its 7 Br, In1 shares edges with 6 In and 1 Ga, and corners with 2 In and 1 Ga. Through its 4 Br, In2 shares edges with 2 In, and corners with 4 In (In–Br–In 69 to 135°) and 2 Ga. Through its 4 Br, Ga shares an edge with 1 In, and corners with 5 In.", "The crystal's strongest bonds, judged by their lengths, formed chains before its relaxation, and now form a three-dimensional network. A bond that joins them, In–Br, has shortened from 3.89 to 3.30 Å.", "No moments survive from a start with parallel spins.", "The band gap is indirect, from a point near k = (0.6, 0.13, 0.48) to the zone-boundary point k = (0, 1, 0). The least direct gap lies at the zone-boundary point k = (0, 1, 0). Here k is in the reciprocal axes of the conventional cell."], "on_the_method": {"known_error": "On compounds with a large volume per atom in our tests, it missed measured formation enthalpies by 0.06 eV per atom and volumes by 1.7% on average. Its competing phases and elements may have used any of our builds. Put on one zero, their energies agreed within 0.13 meV per atom in nine of ten, but about one magnetic run in fifty ended in another state."}}, "run_times": {"relaxation_and_ground_state": ["The learned potential PET-MAD, first guess at the structure, which DFT may not use (20 atoms): 14 s on 4 vCPUs (AMD EPYC).", "r²SCAN+rVV10 single point (20 atoms, 16 k-points, spin-polarised): 90 s on 4 vCPUs (Intel Xeon).", "r²SCAN+rVV10 single point (20 atoms, 16 k-points, spin-polarised): 29 s on 16 vCPUs (Intel Xeon).", "r²SCAN+rVV10 relaxation, 4 runs (20 atoms): from 10 s (12 k-points, 2 steps) to 26 s (16 k-points, 10 steps) on 16 vCPUs (Intel Xeon), summing to 80 s.", "r²SCAN+rVV10 single point with band energies, 3 runs (20 atoms, 16 k-points): from 16 s (bands at 20 k-points) to 27 s (bands at 35 k-points) on 16 vCPUs (Intel Xeon), summing to 60 s.", "Together these used 52 vCPU-minutes."]}}